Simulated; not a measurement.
{"formula": "C12H8N4NiO2", "space_group": "P2_1/c", "property": "magnetic ground state among collinear orders", "method": {"name": "r²SCAN+rVV10", "program": "dft", "known_error": "On insulators without a U in our tests, it told rightly whether a magnet has a net moment or is an antiferromagnet in 124 of 135, missed measured ordered moments by 0.4 μB on average, and gave an order to 9 of 22 that really have none. Its competing phases and elements may have used one too. Put on one zero, their energies agreed within 0.13 meV per atom in nine of ten, but about one magnetic run in fifty ended in another state."}, "notes": ["The moments are spins alone, and a site's is that within a sphere whose radius is about 0.4 of its atom's shortest bond.", "A label such as N1 counts that element's sites, in the structure's order.", "Without a U, the gap in r²SCAN+rVV10 of a compound with moments on an open d shell can be several times too narrow."], "caution": "Some of these results are doubtful; see the notes after them.", "values": {"magnetic_order": "antiferromagnetic", "kind_of_order_is_decided_in_this_method": true, "net_moment_μB_per_formula_unit": 0.0, "site_moments_μB": {"Ni": [1.62, -1.62], "O": [0.04, -0.04], "N1": [0.04, -0.04], "N2": [0.04, -0.04]}, "list_of_orders": [{"order": "the ground state's order (spins opposed in all of the Ni–Ni pairs at 4.83 Å and all at 7.54 Å)", "energy_meV_per_magnetic_atom": -3.8}, {"order": "spins opposed in all of the Ni–Ni pairs at 4.83 Å and half at 7.54 Å", "energy_meV_per_magnetic_atom": -3.7}, {"order": "spins opposed in all of the Ni–Ni pairs at 4.83 Å and none at 7.54 Å", "energy_meV_per_magnetic_atom": -3.7}, {"order": "parallel spins", "energy_meV_per_magnetic_atom": 0}]}, "structure": {"cell": {"a": 4.826, "b": 10.552, "c": 10.779, "beta": 92.43}, "sites": [["Ni", "2a", 0, 0, 0], ["C", "4e", 0.0908, 0.2427, 0.145], ["C", "4e", 0.2234, 0.1724, 0.7254], ["C", "4e", 0.2455, 0.0735, 0.2618], ["C", "4e", 0.3777, 0.2179, 0.8277], ["C", "4e", 0.3896, 0.1516, 0.3451], ["C", "4e", 0.4593, 0.6307, 0.5897], ["O", "4e", 0.1979, 0.6501, 0.5806], ["N", "4e", 0.1001, 0.117, 0.1619], ["N", "4e", 0.4093, 0.0375, 0.9632], ["H", "4e", 0.0245, 0.7259, 0.9378], ["H", "4e", 0.2095, 0.0714, 0.7086], ["H", "4e", 0.2483, 0.5285, 0.7734], ["H", "4e", 0.5103, 0.1115, 0.4227]], "relaxed_in": "r²SCAN+rVV10", "starting_structure": "a measured one from the Crystallography Open Database"}, "ground_state": {"method": "r²SCAN+rVV10", "program": "dft", "energy_above_hull_meV_per_atom": 233}, "notes_on_the_results": {"notes": ["By their coarse meshes of k-points, the list's energies can be several meV off.", "Spins are opposed in all of the Ni–Ni pairs at 4.83 Å. The spins form alternating (1 0 −2) layers, 3.7 Å apart.", "This is the lowest state found from seven collinear starts. The list's distances and energies, per Ni, are from rougher runs with fewer k-points, on the structure relaxed from parallel spins. With the full k-points, and relaxed only where that promised a gain, this state lies 3.8 meV per Ni below parallel spins. Relaxing this order promised next to no gain, so its structure is the one to which the parallel start relaxed. The list leaves out further states, from +0.1 up."]}}